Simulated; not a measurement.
{"formula": "Sr2NiAsO6", "space_group": "Fm-3m", "property": "band gap", "method": {"name": "HSE06, without phonons or spin–orbit coupling", "program": "dft", "known_error": "In our tests on 44 magnetic insulators of 3d metals, HSE06 missed the measured gap, mostly an edge of absorption, by 0.7 eV on average, and was usually too wide."}, "notes": ["The least direct gap is taken within one spin.", "HSE06's band edges were sought on its k-mesh, at points where the ground state's bands lie at or near their edges, and where its own levels pointed to a narrower gap. So a place that symmetry doesn't fix is usually taken from those bands, and is only rough.", "HSE06 can hold up moments and open a false gap in a compound that is really a metal, as many with one d electron or a mixed valence are.", "Coordinates of k are in the reciprocal axes of the conventional cell.", "The remaining notes are on the crystal's structure and ground state.", "r²SCAN+U can choose the wrong magnetic order, or give one to a crystal that really has none."], "caution": "The crystal's structure or ground state is in some doubt; see the notes after the results.", "values": {"band_gap_eV": 0.22, "gap_type": "indirect", "valence_top_at": "Γ", "conduction_bottom_at": "near k = (0.47, 0.47, 0.07)", "least_direct_gap_eV": 0.45, "least_direct_gap_at": "near k = (0.42, 0.42, 0)", "sizes_of_the_largest_moments_within_atomic_spheres_μB": {"Ni": 1.83, "O": 0.25}}, "structure": {"cell": {"a": 7.735}, "sites": [["Sr", "8c", 0.25, 0.25, 0.25], ["Ni", "4a", 0, 0, 0], ["As", "4b", 0.5, 0.5, 0.5], ["O", "24e", 0.2642, 0, 0]], "relaxed_in": "r²SCAN+U (U = 2.4 eV on Ni)", "starting_structure": "a guess, made by putting other elements into a known structure and scaling its cell"}, "ground_state": {"method": "r²SCAN+U", "program": "dft", "energy_above_hull_meV_per_atom": 164, "band_gap_eV": 0.0, "magnetic_order": "ferromagnetic"}, "notes_on_the_results": {"notes": ["Both edges belong to the minority spin.", "The remaining notes are on the crystal's structure and ground state.", "The crystal's relaxation began in space group I4/m with 10 atoms in the primitive cell, and ended within 0.03 Å of the higher symmetry of space group Fm-3m.", "The Ni ions lie on a symmetry axis and, by a rough count from the net moment, may have their d level partly filled. Uniform strains that split it led to no clearly lower state, but no run started from a Jahn–Teller distortion that alternates from ion to ion. So r²SCAN+U could have missed a gap that needs such a distortion, or an order of the orbitals or charges.", "The crystal comes out as a metal with its U, which suits insulators: a U favours moments, and an order of charges or orbitals that would open a gap can be missed."]}, "run_times": {"this_property": ["HSE06 single point with band energies, 4 runs (10 atoms, 5×5×5 k-mesh, spin-polarised): from 46 s (bands at 10 k-points) to 50 s (bands at 9 k-points) on 16 vCPUs (AMD EPYC), summing to 3.3 min.", "PBEsol+U single point, 2 runs (10 atoms, 3×3×3 k-mesh, spin-polarised): 5 to 6 s each on 4 vCPUs (AMD EPYC).", "PBEsol+U search for the lowest filling of the orbitals (10 atoms, 3×3×3 k-mesh, spin-polarised, light settings): 6 s on 4 vCPUs (AMD EPYC).", "Together these used 53 vCPU-minutes."]}}